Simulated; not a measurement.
{"film": "amorphous In–Ga–Zn oxide (In:Ga:Zn = 1:1:2)", "defect": "an oxygen vacancy", "series": "Oxygen vacancies in amorphous In–Ga–Zn oxide (In:Ga:Zn = 1:1:2), from site to site", "method": "Plane-wave PAW DFT in our DFT code, at the one k-point (¼, ¼, ¼) and at the film's own fixed lattice. r²SCAN found the structures, with the middle of a smooth cutoff at 330 eV in the searches and then at 540 eV. HSE06, DD-PBE0 and HISS are single points at those structures, at 510 eV. DD-PBE0 has 1/ε∞ = 0.28 of exact exchange, by the film's calculated ε∞, and HISS is a double range-separated hybrid. An even number of electrons was relaxed without spin, and then tested for a lower magnetic state in r²SCAN, but in the hybrids only at saddles with a narrow gap. \"HSE06, relaxed\" is no single point, but has each structure converged again in HSE06. At each charge DFT relaxed starting structures about the site, and for a full shell that stayed there a learned potential proposed more. The lowest form at the site was taken, which needn't be the lowest in the cell. Where hops were searched, it then settled, step by step, into any lower minimum that it reaches with its electrons kept, either over less than 0.2 eV or, if that minimum is no hop away, by a way no higher than its lowest hop. Values are for the settled form unless they say otherwise. A vacancy lies at that O site of the perfect film which is left over when all O are matched to those by the least movement, so it can move while trapped electrons stay on some of the same metals. An ionised one often settles at another site, and its main level then includes that move. Annealing, which wasn't done, would let an ionised one find lower sites and the glass close up further about it, and so raise its levels. A formation energy has the Fermi level at the conduction edge, counts O from ½O₂ and H from ½H₂ at rest, and has Kumagai and Oba's correction for a charge's images. A level (q/q′) is the Fermi level at which those charges tie. Levels are counted from the same method's conduction edge in the perfect cell, with its atoms at rest, so a negative one is in the gap and a positive one in the band. That edge is at Γ, from a 2×2×2 mesh. Electrons that spread over more than a quarter of the atoms are the band's, and give no value. Atoms' shares and charges, lengths and harmonic wavenumbers are r²SCAN's. A free energy adds the ideal gas and three modes for each atom that comes or goes, and no other change in the film's vibrations or edges. To see whether the glass itself had relaxed, each full shell's form was undone, with any missing O put back in the best of up to 25 holes. A form one hop away wasn't, and may include such a gain. It's the end of one of the lowest few hops, and others may end lower. In, Ga and Zn count as bonded to O within 2.65, 2.35 and 2.5 Å, and to H within 2.45, 2.2 and 2.25. A bond to O is broken or made if it passes that by 0.15 Å on both sides. Coordinates are in Å from the O, the vacant site, the H or the middle of two H.", "film's_making": "The film is modelled by 8 cubic, periodic and stoichiometric cells of 162 atoms, with no surface and no hydrogen of their own. A learned potential cooled each from a melt, at 30 K/ps from 1,900 to 700 K, at no pressure. Most compositions were cooled more slowly, but those like this one then tend to crystallise. r²SCAN relaxed the cells to zero pressure, though a cube keeps a shear stress of about 1 GPa, and aged them: it put a vacancy (neutral, and +2) or a proton at each O, or a hydride beside each metal atom, relaxed, undid that and relaxed again, and kept any form that was over 0.04 eV lower with no O–O or metal–metal bond. A wider search can still find lower ones. A sputtered or ALD film isn't made so, and its structure may differ.", "known_errors": "At 34 sites r²SCAN's search was repeated with twice the effort and another seed. Of their 60 forms, 49 kept their energy within 0.05 eV. Seven came out lower, by up to 0.4 eV (about 30% of r²SCAN's gap), and four higher, by up to 0.75. Forms in five compositions were relaxed again in cells eight times as large, in r²SCAN at the lower cutoff and with no new search. Some bare vacancies then gave their electrons to the band, and fell by 0.4 to 1.5 eV (30% of r²SCAN's gap or more), so the small cell can hold forms that a film wouldn't. They were all three neutral ones whose filled level lay within 0.3 eV of the conduction edge, three of 13 from there to 0.7, and seven of nine at +1 within 0.6, but none of 13 deeper forms. With electrons kept at the defect, 39 levels moved by 0.05 eV (root mean square; 4% of that gap), and 81 formation energies by 0.06, but 20 others, in which more than five atoms move over 0.5 Å, by 0.18 (15%). At the same structures, 16 r²SCAN levels differed in VASP by 0.04 eV, and 40 formation energies by 0.07 (root mean squares; 3 and 5% of the gap). From each method's conduction edge, 29 levels lay on average 0.57 eV higher in r²SCAN than in the RPA with G₀W₀'s edge, and 0.40 higher in HSE06 (19 and 14% of G₀W₀'s gap). DD-PBE0's and HISS's differed from the RPA's by 2 and 5% of it (root mean squares), though their gaps are 17% wider. Where the ionised vacancy barely stays at its site, how far it settles depends on the search. ", "lab_check": "We found no measured thermodynamic level or formation energy of this defect in an amorphous film, so those and their trends with composition are unchecked. In crystalline ZnO, each method makes the vacancy deep, with no stable +1 charge, as is observed. Its filled level's depth there was 32% (1.0 eV) less than its absorption peak's energy in HSE06, which misses our bar of 0.8 eV, and 9 to 11% less in DD-PBE0 and HISS. With no bar set, 53 neutral vacancies' filled levels in amorphous InGaZnO₄ were compared with the mean optical depths of states in two sorts of transistor, which were put down to vacancies only by comparison with DFT. On average HSE06's were 17 and 31% too shallow, DD-PBE0's 36 and 13% too deep, and HISS's within 15%. HSE06's gap of amorphous InGaZnO₄ is 21% under measured ones, and DD-PBE0's and HISS's are 8 to 9% over.", "cell": {"atoms": "In18 Ga18 Zn36 O90", "side_Å": 12.79, "film's_density_g/cm³": 5.67}, "site": "cell 2, site 126 (In3Zn), an O that was chosen at random, apart from its cell's others", "that_O_in_the_perfect_film": {"its_metals_(and_how_many_O_each_has)": "Zn at 1.97 Å (4 O), In at 2.12 Å (5 O), In at 2.17 Å (6 O), In at 2.30 Å (5 O)", "Bader_charge_e": -1.28, "electron's_potential_energy_over_the_mean_at_O_eV": -0.23, "atoms_within_3.5_Å_xyz": "O 0.00 0.00 0.00; Zn 1.40 -0.54 1.27; In 0.82 -1.02 -1.67; In -2.01 -0.49 0.66; In -0.55 1.77 -1.36; O -0.62 0.15 -2.70; O -2.12 1.79 -0.08; O 0.23 -2.83 -0.73; O 0.72 0.15 2.88; O -2.42 -1.59 -1.14; O 3.13 -0.30 0.53; O 2.25 0.34 -2.31; O 1.31 2.77 -1.18; O 1.40 -2.60 1.88"}, "cell's_gap_eV": {"r²SCAN": 1.35, "HSE06": 2.46, "DD-PBE0": 3.45, "HISS": 3.37, "HSE06, relaxed": 2.51}, "calculated_static_permittivity_in_the_correction": 11.5, "charges": [{"charge": "+2", "starting_structures": "27, of which 1 went to another place or bonding", "film's_change": {"furthest_move": "O by 1.35 Å", "move_over_0.5_Å": "14 O, 4 In and 7 Zn", "bonds_broken": "4 In–O and 8 Zn–O", "bonds_made": "7 In–O and 7 Zn–O"}, "atoms_within_3.5_Å_xyz": "O -0.15 -0.23 1.94; In 0.75 -1.11 -1.61; O -1.25 -1.48 -0.91; In -2.03 -0.50 0.80; Zn 1.59 -0.83 1.66; O -1.96 1.75 -0.06; O -0.53 0.33 -2.67; In -0.75 2.17 -1.63; O 2.31 0.21 -1.69; O 0.87 -3.20 -0.87", "formation_energy_eV": {"r²SCAN": 2.92, "HSE06": 3.23, "DD-PBE0": 4.14, "HISS": 4.36, "HSE06, relaxed": 3.28}, "of_which_the_images'_correction_in_r²SCAN_eV": 0.26}, {"charge": "+1", "starting_structures": "8, of which 2 gave electrons to the conduction band", "trapped_electrons": {"of_the_highest_filled_level": "In with 4 O has 22% (and gains 0.40 e), Zn with 3 O has 10% (and gains 0.14 e)", "closest_of_those_metals": "In–Zn at 2.81 Å, against 3.04 in the perfect film"}, "film's_change": {"furthest_move": "O by 1.39 Å", "move_over_0.5_Å": "2 O, 1 In and 3 Zn", "bonds_broken": "1 In–O and 2 Zn–O", "bonds_made": "2 In–O and 4 Zn–O"}, "trapped_electrons'_Kohn–Sham_level_eV": {"r²SCAN": -0.4, "HSE06": -0.92, "DD-PBE0": -1.78, "HISS": -1.4, "HSE06, relaxed": -1.0}, "formation_energy_eV": {"r²SCAN": 3.71, "HSE06": 3.77, "DD-PBE0": 4.26, "HISS": 4.54, "HSE06, relaxed": 3.8}, "of_which_the_images'_correction_in_r²SCAN_eV": 0.14}, {"charge": "0", "starting_structures": "33", "trapped_electrons": {"of_the_highest_filled_level": "In with 4 O has 17% (and gains 0.64 e), Zn with 3 O has 15% (and gains 0.37 e)", "closest_of_those_metals": "In–Zn at 2.58 Å, against 3.04 in the perfect film"}, "film's_change": {"furthest_move": "Zn by 0.99 Å", "move_over_0.5_Å": "1 Zn, 1 O and 1 In", "bonds_broken": "2 Zn–O", "bonds_made": "3 Zn–O"}, "atoms_within_3.5_Å_xyz": "In 0.83 -0.78 -1.40; Zn 1.25 -0.68 1.14; In -2.01 -0.51 0.71; O -0.63 0.31 -2.55; O -2.03 1.72 -0.04; O 0.64 0.17 2.74; In -0.90 2.22 -1.64; O -2.28 -1.62 -1.08; O 3.11 -0.40 0.73; O 2.28 0.50 -2.28; O 0.51 -3.19 -0.88; O 1.10 2.93 -1.33", "trapped_electrons'_Kohn–Sham_level_eV": {"r²SCAN": -0.91, "HSE06": -1.59, "DD-PBE0": -2.47, "HISS": -2.14, "HSE06, relaxed": -1.59}, "formation_energy_eV": {"r²SCAN": 3.55, "HSE06": 3.39, "DD-PBE0": 3.49, "HISS": 3.94, "HSE06, relaxed": 3.39}}], "level_(+2/0)_from_the_conduction_edge_eV": {"r²SCAN": 0.31, "HSE06": 0.08, "DD-PBE0": -0.32, "HISS": -0.21, "HSE06, relaxed": 0.05}, "stable_charge_at_the_conduction_edge,_before_any_hop": {"r²SCAN": "+2", "HSE06": "+2", "DD-PBE0": "0", "HISS": "0", "HSE06, relaxed": "+2"}, "those_methods_agree_on_it": false, "levels_with_every_charge_at_the_chosen_site_eV": {"(+2/+1)": {"r²SCAN": 0.78, "HSE06": 0.54, "DD-PBE0": 0.12, "HISS": 0.18, "HSE06, relaxed": 0.52}, "(+1/0)": {"r²SCAN": -0.16, "HSE06": -0.38, "DD-PBE0": -0.77, "HISS": -0.6, "HSE06, relaxed": -0.41}}, "correlation_energy_U_there,_the_second_electron's_level_less_the_first's_eV": {"r²SCAN": -0.94, "HSE06": -0.92, "DD-PBE0": -0.89, "HISS": -0.78, "HSE06, relaxed": -0.93}, "repeats": [{"method": "Exact exchange with RPA correlation in our DFT code, on r²SCAN's orbitals, with a screening cutoff of 200 eV and at the same k-point and structures. The program warns of so coarse a mesh, but in one InGaZnO₄ cell a 2×2×2 one moved a level and two barriers by under 0.01 eV (about 1% of a barrier). The gap and the edge are G₀W₀'s, on r²SCAN, with a 2×2×2 mesh and a screening cutoff of 100 eV, and the images' correction is r²SCAN's.", "cell's_gap_eV": 2.87, "level_(+2/0)_from_the_conduction_edge_eV": -0.27}], "notes": ["At charge +2, the film doesn't go back once the defect is undone, but in r²SCAN stays 0.72 eV over where it began.", "At charge +1, in r²SCAN, the highest filled level lies over the conduction edge or within 0.6 eV of it, so in a larger cell the band may take its electrons."], "note_on_the_runs": "A run of rough relaxations has up to four, with the time of all and the steps of the longest.", "run_times": ["rough r²SCAN relaxations of a search, in our DFT code, 48 runs (161 to 162 atoms): 45 to 772 s each on 8 vCPUs (AMD EPYC, Intel Xeon).", "relaxations with a learned potential, and not DFT, 2 runs (161 atoms): 3 to 4 s each on one shared H100.", "r²SCAN relaxation and single point, in our DFT code, 5 runs (161 to 162 atoms): 190 to 777 s each on 8 vCPUs (AMD EPYC, Intel Xeon).", "single points in HSE06, DD-PBE0, HISS, with the search for lower states, in our DFT code, 3 runs (161 to 162 atoms): 35 to 49 s each on one H200.", "HSE06 relaxation and single point, in our DFT code, 3 runs (161 to 162 atoms): 19 to 30 s each on one H200.", "rough r²SCAN relaxations of a search, in our DFT code, 5 runs (161 atoms): 137 to 263 s each on 4 vCPUs (AMD EPYC, Intel Xeon).", "single points in HSE06, DD-PBE0, HISS, with the search for lower states, in our DFT code (161 atoms): 171 s on one H100.", "HSE06 relaxation and single point, in our DFT code (161 atoms): 53 s on one H100.", "the molecule O₂ in each method, in our DFT code (2 atoms): 54 s on one H200.", "r²SCAN force constants by finite differences, in our DFT code (162 atoms): 193 s on 8 vCPUs (AMD EPYC).", "single point with r²SCAN, then GW, in our DFT code (162 atoms): 44 s on one H200.", "single point with r²SCAN, then the RPA, in our DFT code, 2 runs (161 atoms): 90 to 96 s each on one H200.", "single points in r²SCAN, HSE06, DD-PBE0, HISS, with the search for lower states, in our DFT code (162 atoms): 120 s on one H200.", "single points in HSE06, with the search for lower states, in our DFT code (162 atoms): 39 s on one H200."]}